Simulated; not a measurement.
{"formula": "Ti2Nb3Cu2", "space_group": "C2/m", "property": "plasma frequency and Fermi velocity", "method": {"name": "r²SCAN", "program": "The DFT code and BoltzTraP2 26.3.1", "known_error": "In our tests on 28 metals, its plasma frequencies missed the measured ones by 13% in the median and were mostly too high, most of all in the magnets Fe and FeSn, at 1.7 and 2.6 times the measured."}, "notes": ["BoltzTraP2 interpolated the bands from 3737 irreducible k-points. The sums over the Fermi surface are at 300 K, without spin–orbit coupling. The plasma frequency is Drude's, unscreened. All electrons are taken to have one mean free path λ, which isn't calculated. Correlations that make electrons heavier are left out.", "These are the figures of the magnetic order that is given, and can change much with that order.", "The remaining notes are on the crystal's structure and ground state.", "r²SCAN can give a metal moments that are too large, or that the real one lacks, and can choose the wrong order."], "caution": "The crystal's structure or ground state is in some doubt; see the notes after the results.", "structure": {"cell": {"a": 18.032, "b": 4.443, "c": 2.786, "beta": 90.7}, "sites": [["Ti", "4i", 0.1619, 0, 0.4388], ["Nb", "2a", 0, 0, 0], ["Nb", "4i", 0.4248, 0, 0.307], ["Cu", "4i", 0.2876, 0, 0.9702]], "relaxed_in": "r²SCAN", "starting_structure": "a calculated one from the Alexandria database"}, "values": {"plasma_frequency_eV": 3.69, "rms_fermi_velocity_1e5_m_per_s": 3.02, "resistivity_times_mean_free_path_1e-16_ohm_m2": 12.0, "lowest_plasma_frequency_eV": 3.27, "highest_plasma_frequency_eV": 4.11, "resistivity_times_mean_free_path_along_best_axis_1e-16_ohm_m2": 9.88, "resistivity_times_mean_free_path_along_worst_axis_1e-16_ohm_m2": 15.7, "spin_polarisation_of_current_percent": 1}, "ground_state": {"method": "r²SCAN", "program": "dft", "energy_above_hull_meV_per_atom": 86, "magnetic_order": "ferromagnetic", "kind_of_order_is_decided_in_this_method": false}, "notes_on_the_results": {"notes": ["The plasma frequency is 4.11 eV at 5° from the normal to the ab plane, 3.65 along b and 3.27 at 5° from a, with a root mean square of 3.69.", "The resistivity times λ is 9.88 × 10⁻¹⁶ Ω m² at 4° from the normal to the ab plane, 11.7 along b and 15.7 at 4° from a, with a harmonic mean of 12.0.", "The mean plasma frequency is 2.62 eV for the majority spin and 2.60 eV for the minority spin, which add in squares. In these sums the two spins have 0.48 and 0.43 states per eV and atom, with root-mean-square velocities of 2.95 and 3.10 × 10⁵ m/s. With one relaxation time, the current's spin polarisation is 1%, in favour of the majority spin.", "The remaining notes are on the crystal's structure and ground state.", "The magnetic order is undecided, since the lowest states are too close to rank with confidence."]}, "run_times": {"this_property": ["r²SCAN single point with band energies, 12 runs (7 atoms, 960 k-points, spin-polarised): from 17 s (bands at 660 k-points) to 62 s (bands at 747 k-points) on 16 vCPUs, summing to 6.4 min.", "BoltzTraP2, band interpolation and Boltzmann transport, 3 runs (7 atoms, 12 bands): from 6 s (180 irreducible k-points) to 17 s (1,320 irreducible k-points) on 4 vCPUs (Intel Xeon), summing to 30 s.", "BoltzTraP2, band interpolation and Boltzmann transport (7 atoms, 12 bands, 3,737 irreducible k-points): 44 s on 32 vCPUs (AMD EPYC).", "Together these used 2.1 vCPU-hours."]}}